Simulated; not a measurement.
{"material": "amorphous Al₆₀Y₂₆Si₁₄ oxynitride with 32% N", "nominal_atomic_percent": {"Al": 25.49, "N": 18.4, "O": 39.11, "Si": 5.95, "Y": 11.05}, "how_its_cells_were_made": "The learned potential PET-MAD-S 1.6 cooled 6 melts of about 100 atoms (starting temperature 3600 to 4100 K) at 80 to 91 K/ps, with its pressure corrected to DFT's, to 45% of their starting temperature, and then to 300 K in a few ps. VASP, in r²SCAN+rVV10 without spin, then relaxed each glass's atoms and volume at 0 K. Springs kept the hot anions from pairing. So fast a quench leaves more disorder than a real glass has, and the composition may really crystallise or unmix.", "cell": "Number 4 of 6. One cell's values scatter about the glass's.", "atoms_in_the_cell": {"Al": 25, "N": 18, "O": 39, "Si": 6, "Y": 11}, "structure": {"method": "A learned potential's quench, last relaxed in r²SCAN+rVV10 by our DFT code.", "cubic_cell_side_angstrom": 10.631, "positions_angstrom": {"Al": [[2.39, 5.9, 8.58], [1.47, 9.61, 9.87], [3.39, 1.2, 8.69], [0.11, 3.63, 2.45], [0.48, 1.72, 4.94], [9.14, 10.45, 10.48], [2.73, 3.26, 3.67], [6.62, 0.78, 6.0], [0.06, 0.72, 1.86], [3.59, 9.42, 0.61], [6.65, 9.55, 0.5], [7.56, 0.67, 2.8], [5.3, 3.58, 1.71], [3.49, 0.61, 5.45], [5.52, 5.94, 4.11], [6.68, 1.64, 8.91], [6.32, 5.89, 1.15], [8.25, 4.53, 9.16], [2.35, 0.34, 3.02], [7.68, 9.31, 8.53], [1.02, 9.45, 4.81], [1.07, 8.32, 1.93], [10.63, 8.03, 7.47], [6.78, 8.34, 3.03], [3.63, 8.51, 3.58]], "N": [[5.11, 8.67, 0.09], [1.59, 5.22, 10.16], [5.17, 0.94, 4.93], [8.88, 0.77, 1.45], [6.71, 2.39, 2.74], [9.12, 5.9, 10.24], [3.07, 4.65, 7.4], [5.11, 5.94, 5.92], [2.88, 9.54, 4.94], [2.38, 7.2, 2.94], [0.76, 9.88, 2.99], [0.59, 6.47, 8.16], [7.53, 7.04, 1.79], [1.78, 4.39, 2.54], [2.09, 8.35, 0.42], [2.29, 1.69, 4.52], [6.61, 9.91, 2.26], [8.31, 8.77, 10.39]], "O": [[3.6, 9.87, 2.34], [2.91, 4.89, 4.68], [10.37, 2.84, 6.1], [10.11, 7.51, 1.67], [6.67, 4.25, 0.73], [5.27, 6.14, 10.37], [10.41, 2.12, 3.37], [7.05, 4.98, 8.0], [7.04, 9.98, 6.9], [6.78, 0.06, 9.7], [6.95, 2.04, 7.19], [3.07, 10.55, 9.9], [6.27, 7.91, 8.38], [0.26, 10.57, 0.08], [7.21, 5.6, 4.27], [5.21, 7.7, 3.67], [0.06, 8.26, 5.67], [4.92, 2.12, 8.87], [1.78, 1.99, 8.81], [3.93, 3.79, 0.64], [10.01, 4.18, 8.61], [3.66, 7.24, 8.76], [5.11, 5.36, 2.44], [9.01, 5.4, 5.91], [7.89, 8.2, 4.45], [10.52, 3.1, 0.79], [1.81, 1.42, 1.75], [7.93, 0.85, 4.68], [3.51, 0.35, 7.18], [2.51, 6.98, 6.16], [7.97, 2.77, 9.55], [1.19, 9.19, 8.17], [0.47, 5.8, 4.39], [0.18, 0.18, 5.68], [9.11, 0.17, 8.68], [8.85, 8.25, 7.52], [9.21, 4.37, 2.87], [4.31, 2.88, 3.11], [5.99, 3.42, 5.13]], "Si": [[5.56, 2.29, 4.02], [1.86, 5.75, 3.61], [8.78, 7.34, 0.62], [0.03, 5.53, 9.5], [3.48, 5.69, 6.14], [5.15, 7.53, 9.51]], "Y": [[3.16, 6.01, 0.93], [0.39, 4.98, 6.44], [9.11, 6.5, 3.63], [5.34, 3.81, 7.29], [8.2, 3.6, 4.76], [2.01, 3.0, 0.17], [7.26, 6.65, 6.57], [10.29, 1.92, 8.21], [8.35, 2.97, 1.16], [3.17, 8.79, 7.17], [8.87, 9.66, 5.68]]}}, "density": {"method": "The volume that VASP's r²SCAN+rVV10 gave after the learned potential's quench.", "known_error": "It was 4% from the measured density (root mean square) in 45 oxide glasses and dense films.", "g_per_cm3": 3.73}, "thermal_conductivity": {"method": "Calculated by the harmonic theory of Allen and Feldman, in r²SCAN+rVV10 without spin, by our plane-wave PAW DFT code. That relaxed the cell's atoms again at its volume, to 0.003 eV/Å, and found its force constants by perturbation theory, at 500 eV and Γ. They were interpolated to 4×4×4 wavevectors, with the long-ranged forces of the Born charges. A mode's diffusivity sums its couplings to the others by the heat flux, and we gave that sum's delta function a Gaussian's standard deviation of 1.4 meV, which is four spacings of the lower half of the modes. The modes have Bose–Einstein statistics, and the structure is frozen at every temperature. Anharmonicity, the long free paths of sound waves, any electrons' heat and a film's interfaces are left out.", "known_error": "It usually reads low, and it failed its check on films. For about 55 bulk oxide glasses at room temperature, it gave a median 0.8 of the measured value, and 0.65 to 1.1 for eight in ten. About a quarter of those were measured as diffusivities, which we multiplied by our own heat capacities. For 19 oxide and nitride films the median was 0.8 too, but that range was 0.5 to 1.6, and it predicted the changes between one laboratory's films no better than assuming none. In–Zn and In–Ga–Zn oxides read 0.45 to 0.75, and no oxide of Hf or Zr could be checked. Other temperatures are nearly unchecked, and the cold values can be much lower still, as Si₃N₄'s was at 100 K.", "at_300_k_w_per_m_k": 1.04, "along_x_y_and_z_at_300_k_w_per_m_k": [1.11, 0.956, 1.05], "by_temperature_w_per_m_k": {"100 K": 0.437, "150 K": 0.661, "200 K": 0.828, "250 K": 0.95, "300 K": 1.04, "400 K": 1.15, "500 K": 1.22, "600 K": 1.26}}, "dielectric_response": {"method": "Perturbation theory in r²SCAN+rVV10 by our DFT code, on a shifted 2×2×2 mesh, with the ions' part from the harmonic modes at Γ. One soft mode can dominate that part in a cell.", "known_error": "These weren't themselves checked against measurements. In 356 oxide cells both constants were a median 2% above those of a method in VASP, whose static constant erred by about 25% against measured oxides. That one was 1.6 to 1.8 times too high for five of nine films with much La or Zr, and only 0.4 to 0.6 of the four highest measured constants, those of Nb₂O₅, SrTa₂O₆, LaLuO₃ and a bismuth borate.", "electronic_dielectric_constant": 3.57, "static_dielectric_constant": 11.8, "mean_born_charges_e": {"Al": 2.67, "N": -2.36, "O": -2.11, "Si": 3.01, "Y": 3.65}}, "run_times": ["r²SCAN+rVV10 relaxation, perturbation theory with a field and Allen–Feldman sums in our DFT code (99 atoms): 375 s on 16 vCPUs (AMD EPYC)."]}